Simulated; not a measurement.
{"formula": "Y2Au3Ga", "space_group": "Pmm2", "property": "orbital make-up of the electronic states", "method": {"name": "r²SCAN, with Löwdin's projections of the states", "program": "our DFT code", "known_error": "In our tests on 61 crystals, our DFT code and VASP agreed within 0.05 eV on a centre and 1 point on a share nine times in ten, but another choice of orbitals often changes a share by 10 to 60% of itself, and typically moves a centre by 0.1 eV, or by 0.3 for an early metal's d and 0.7 for a metal's p."}, "notes": ["Our DFT code projects the states on free atoms' orbitals, made orthogonal by Löwdin's method, and our own script averages over energy, so counts and shares are approximate.", "A shell's centre is the mean energy of the middle 80% of its filled states, over all its element's atoms, and its marks are the means around their 10% and 90% points. Its count includes its share of the bonds, so a formally empty shell has one too.", "Energies are from the Fermi level, and states are counted down to −12 eV, or −17 for Y 4d, Ga 4s and Ga 4p. A shell may have gaps between its marks, so its centre is a mean and needn't be a level. Weight in a distant band can pull a mark far out, and the centre too.", "Densities of states are of both spins, and are converged to about 5%, except beside narrow peaks and in dips. Those at the Fermi level are averaged over about 0.1 eV, so beside a steep edge they take in its tail.", "The rest of the states lies in shells that aren't named, such as most elements' outer s, or in no orbital, as between the atoms. Most metals' empty p shells aren't projected on, so their neighbours' counts and shares take in part of that weight.", "The d shell of Y is wide enough to take in part of the neighbours' states, so its weight in the filled states and at the Fermi level can be too high.", "These states are calculated without spin–orbit coupling, which would split Au 5d."], "structure": {"cell": {"a": 3.491, "b": 4.535, "c": 8.037}, "sites": [["Y", "1a", 0, 0, 0], ["Y", "1b", 0, 0.5, 0.4828], ["Au", "1c", 0.5, 0, 0.3314], ["Au", "1c", 0.5, 0, 0.6729], ["Au", "1d", 0.5, 0.5, 0.1381], ["Ga", "1d", 0.5, 0.5, 0.8177]], "relaxed_in": "r²SCAN", "starting_structure": "a calculated one from the Alexandria database"}, "values": {"filled_shells": {"Y 4d": {"electrons_per_atom": 2.1, "centre_eV": -2.75, "lower_mark_eV": -6.4, "upper_mark_eV": -0.3}, "Au 5d": {"electrons_per_atom": 9.6, "centre_eV": -4.94, "lower_mark_eV": -6.2, "upper_mark_eV": -3.5}, "Ga 4s": {"electrons_per_atom": 1.3, "centre_eV": -6.69, "lower_mark_eV": -8.7, "upper_mark_eV": -2.2}, "Ga 4p": {"electrons_per_atom": 2.6, "centre_eV": -2.64, "lower_mark_eV": -6.1, "upper_mark_eV": -0.4}}, "states_at_the_fermi_level_per_eV_per_atom": 0.46, "mean_states_per_eV_per_atom_in_ranges_from_the_fermi_level": {"−1.5 to 0 eV": 0.48, "−0.3 to 0 eV": 0.52, "0 to 0.3 eV": 0.43, "0 to 1.5 eV": 0.52}, "shares_at_the_fermi_level_percent": {"Y 4d": 50, "Ga 4p": 16, "Au 5d": 7, "Ga 4s": 2, "the rest": 26}, "states_at_the_fermi_level_per_eV_per_atom_of_its_element": {"Y 4d": 0.68, "Au 5d": 0.06, "Ga 4s": 0.044, "Ga 4p": 0.45}}, "ground_state": {"method": "r²SCAN", "program": "our DFT code", "energy_above_hull_meV_per_atom": 43, "magnetic_order": "none"}, "notes_on_the_results": {"notes": ["Within 1.5 eV of the Fermi level the density of states, per eV and atom and averaged over about 0.1 eV, is highest (0.62) at +0.85 eV. Within 1.5 eV of the Fermi level it is lowest (0.25) at the lower end of that range."]}, "run_times": {"this_property": ["Our DFT code, r²SCAN single point with density of states (6 atoms, 400 k-points, 2,280-point k-mesh for the density of states): 30 s on 16 vCPUs (AMD EPYC)."]}}